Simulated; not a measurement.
{"formula": "AgCuHgGeS4", "space_group": "I-4", "property": "point defect", "of": {"defect": "F on S's site"}, "method": {"name": "DD-RSH-CAM supercell at one k-point, with the atoms held where r²SCAN left them after a search in PBEsol, and corrected for its size", "program": "VASP 6.6.1, with our DFT code for the band gap and the permittivities, and pydefect 0.10.1 for the correction", "known_error": "Seventeen donors' levels were 0.19 eV from measured ones on average, but the six deeper than 0.1 eV were 0.4 off and the worst 1.7."}, "notes": ["Those differ slightly, which adds to the error of any difference between the runs, and can by itself fail a check.", "Charges from +1 to −1 were calculated, in a supercell of 48 atoms whose images lie 10.4 Å apart. There, at one mean-value k-point, away from Γ, VASP relaxed nine defect structures with PBEsol, and then, with r²SCAN, the best at each charge that the defect held. A relaxation stops, often at its first step in the second functional, once it is predicted to gain under 4 meV more in the first or 8 meV in the second, and that gain is counted. One that runs out of steps may have up to 50 meV left. The size correction (after Kumagai and Oba) uses a static permittivity of 11.8 to 16.1 by axis, from our DFT code's perturbation theory with r²SCAN. That functional gives this crystal a direct gap of only 0.28 eV, so the permittivity is a rough one, from a coarse k-mesh that avoids the points of high symmetry.", "VASP then ran DD-RSH-CAM on four of the defect's structures and on the perfect cell, with the atoms held. Those are the states that were stable in r²SCAN or might become so, and the hybrid hasn't tested any other charge. The valence-band top is the perfect cell's highest level, moved by r²SCAN's step from its k-point to the true top, and the gap of 1.3 eV is DD-RSH-CAM's by our DFT code. These values leave out spin–orbit coupling, which narrows the ground state's gap by 0.03 eV. DD-RSH-CAM's share of exact exchange falls from 100% at short range to 10% at long range, which is the inverse of the crystal's electronic permittivity, and is half way between at 0.4 Å. In our tests DD-RSH-CAM gives Cu₂O its measured gap, but makes those of CuCl, CuBr and CuI 0.5 to 0.8 eV too wide.", "Only the nearest neighbours are listed, so longer bonds may be left out.", "A shallow level's depth isn't the hybrid's own, since the model takes its mass and permittivity from the study in r²SCAN.", "The remaining notes are on the crystal's structure and ground state.", "r²SCAN puts Cu's and Ag's filled d levels too high, so such a compound's gap is typically 0.6 to 1.1 eV too narrow, and can close."], "caution": "Some of these results are doubtful; see the notes after them.", "values": {"host_band_gap_eV": 1.34, "stable_charges": [1, 0], "transition_levels": [{"charges": "+1/0", "above_valence_band_eV": 1.34, "below_conduction_band_eV": 0.0, "kind": "shallow donor"}]}, "structure": {"cell": {"a": 5.632, "c": 10.804}, "sites": [["Ag", "2a", 0, 0, 0], ["Cu", "2b", 0, 0, 0.5], ["Hg", "2c", 0, 0.5, 0.25], ["Ge", "2d", 0, 0.5, 0.75], ["S", "8g", 0.2051, 0.2579, 0.6237]], "relaxed_in": "r²SCAN", "starting_structure": "a calculated one from the Open Quantum Materials Database"}, "ground_state": {"method": "r²SCAN", "program": "our DFT code", "energy_above_hull_meV_per_atom": 6, "magnetic_order": "none"}, "notes_on_the_results": {"notes": ["As the Fermi level rises through the gap, the defect's charge goes from +1 to 0. (+1/0) is shallow: no deeper state of its electron was found, and a hydrogen-like model with a calculated band mass of 0.12 free-electron masses binds it by under 0.01 eV. No negative state was found to be stable in the gap (though the crossing (+1/−1) lies only 0.34 eV inside the conduction band).", "Counting from the valence-band top, the study from r²SCAN's energies, in HSE06's gap of 1.0 eV, has (+1/0) shallow, under 0.01 eV from the conduction-band bottom by a hydrogen-like model.", "At a charge of +1, it has 1 Ge at 1.79 Å, where S had 1 Ge at 2.25 Å, 1 Cu at 2.29 Å, 1 Ag at 2.53 Å and 1 Hg at 2.59 Å (of which 1 Ag is now 3.20 Å away, 1 Cu is now 3.14 Å away and 1 Hg is now 3.21 Å away), and lies 0.6 Å off the site.", "At a charge of +1, DD-RSH-CAM leaves a force of 0.9 eV/Å, net of any in the perfect cell, on an atom, so that state might gain up to some tenths of an eV by relaxing.", "These further numbers aren't settled. Another state at a charge of 0 isn't counted, since some of the charge is in a band. If it is counted, then by DD-RSH-CAM's own states, at +1, 0 and −1, (+1/0) lies 0.78 eV inside the conduction band. The energy of so spread an electron depends on the cell. At its one k-point, the perfect crystal's lowest empty level lies 1.00 eV above the conduction-band bottom, and the electron gains up to 0.19 eV by exchange with itself."]}, "run_times": {"this_property": ["Our DFT code, r²SCAN DFPT permittivity and Born charges with their ground state (8 atoms, 245 k-points, 9×9×9 k-mesh for the density and further k-points of its own for the field's response): 2.2 min on 4 vCPUs (AMD EPYC 9R45).", "Our DFT code, RPA@r²SCAN dielectric matrix at one q-point with its ground state (8 atoms, 4 k-points, 715 empty bands, 150 eV screening cutoff): 7 s on 16 vCPUs (AMD EPYC).", "Our DFT code, DD-RSH-CAM single point (8 atoms, 5×5×5 k-mesh): 43 s on 16 vCPUs (AMD EPYC).", "Our DFT code, DD-RSH-CAM's screened stand-in single point with band energies (8 atoms, 5×5×5 k-mesh, bands at 1 k-point): 99 s on 16 vCPUs (AMD EPYC).", "Our DFT code, r²SCAN single point (8 atoms, 4×4×4 k-mesh): 8 s on 4 vCPUs (Intel Xeon Platinum 8488C).", "Our DFT code, HSE06 single point with band energies (8 atoms, 5×5×5 k-mesh, bands at 1 k-point): 70 s on 16 vCPUs (AMD EPYC).", "Our DFT code, r²SCAN single point with band energies (8 atoms, 5×5×5 k-mesh, bands at 4 k-points): 10 s on 4 vCPUs (AMD EPYC).", "Our DFT code, r²SCAN DFPT permittivity and Born charges with their ground state (8 atoms, 4×4×4 k-mesh): 6.6 min on 4 vCPUs (AMD EPYC).", "Our DFT code, r²SCAN DFPT Γ-point phonons with their ground state (8 atoms, 4×4×4 k-mesh): 6.0 min on 16 vCPUs (AMD EPYC).", "pydefect, finite-size charge corrections, 11 runs: 1 to 4 s each on 4 vCPUs (AMD EPYC), summing to 23 s.", "Its runs, timed or not, include those on the perfect crystal, and the semilocal search for the defect's structures."]}}